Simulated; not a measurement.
{"material": "amorphous SiO₂/largely crystalline HfO₂ with an oxide layer of 50% Ra and 50% Zr", "family": "dipole layers between amorphous silica and largely crystalline hafnia", "design": {"dopant": "Zr", "codopant": "Ra", "share": 50}, "added_cations_1e14_per_cm2": {"Ra": 3.63, "Zr": 3.63}, "method": "Learned potentials made this structure. NEP89 quenched the two films, and PET-MAD relaxed them, and then, with every mass set to 25 u, melted the middle of the stack at 5000 K, held it at 3200 K for 4.5 ps, cooled it to 1400 K in 9 ps and then to 100 K, and relaxed it. r²SCAN at 500 eV (PAW, Γ point, dipole correction) then relaxed it for up to 12 steps, towards 0.12 eV/Å. Atoms tagged 0 stayed where the potentials put them, and those tagged 2 moved as one body. The undoped stacks' and crystalline oxides' values were calculated beforehand in the DFT code, with the same PAW files. A threshold shift is the vacuum step of a blank, which is the same stack with a layer of HfO₂, less this stack's.", "check_against_measurements": "This method missed its check: for six elements, differences between mean shifts were 0.32 V off, where 0.25 was allowed and predicting no change gives 0.44. That supports a large change's direction, and not its size. The other quantities are unchecked. No measured shift was compared for Ra. No measured shift was compared for Zr.", "limits": "There is no silicon channel, gate metal or fixed charge, and the layer was put at the interface by hand. The potentials have no explicit long-range electrostatics. PET-MAD's energies favour large dipoles more than r²SCAN's do, so it probably exaggerates differences between layers. The slab's free faces can set its gap. The melt's height is fixed by an assumed volume for each oxide, which the added thickness mostly repeats.", "note": "This is one small glass. Its step scatters from glass to glass by 0.6 to 1.2 V, depending on the layer, so only the mean of many is a prediction. A state's shares are as the DFT code divides it among the atoms, and another division would give other shares.", "zero_of_the_shifts": "The blank only adds HfO₂ to HfO₂, which should shift nothing, yet its vacuum step lies 0.26 ± 0.05 V from that of the stack with no layer, for an unknown cause. So the zero of these shifts is unsure by about that much, and those from the blank were mostly more negative than the measured ones.", "threshold_shift_of_all_cells_V": {"mean": -0.737, "standard_error": 0.071, "cells": 128, "mean_from_the_stack_with_no_layer": -0.472}, "r2SCAN": {"vacuum_step_hafnia_less_silica_eV": -0.05, "slab_gap_eV": 3.976, "highest_filled_state_shares": {"Si": 0.0, "O": 0.94, "Hf": 0.05, "Zr": 0.0, "Ra": 0.01}, "lowest_empty_state_shares": {"Si": 0.03, "O": 0.49, "Hf": 0.45, "Zr": 0.02, "Ra": 0.01}, "threshold_shift_V": -1.368, "largest_force_left_eV_per_angstrom": 0.081, "dopants": {"Ra": {"effective_coordination_number": 7.54, "oxygen_bond_angstrom": 2.886, "share_of_its_oxygens_on_Si": 0.07, "share_of_its_oxygens_on_Hf": 0.96}, "Zr": {"effective_coordination_number": 4.85, "oxygen_bond_angstrom": 2.047, "share_of_its_oxygens_on_Si": 0.31, "share_of_its_oxygens_on_Hf": 0.69}}, "Si_O_Si_bridges": 46, "oxygens_on_one_Si": 5, "O_O_bonds": 0}, "structure_from_the_learned_potentials": {"cell_angstrom": [10.5, 10.5, 30.0], "elements": "Si O O Si Si Si Si O O Si Si O Si O O O O O O Si O O Si O O O O Si O Si O Si O O O O O O Si O O O Si O Si O Si Si O Si O Si Si O O Si O O O O O O O Si O Si O O O O O O O O O Hf Hf Hf O O O Hf O Hf O Hf O Hf Hf Hf O O O Hf O O Hf Hf O O Hf Hf O O O Hf O O Hf O O Hf O O O O O Hf Hf O O Hf O O Hf O O Hf Hf O O O O O O O O O O O Hf O O O O Zr O O Ra Zr O Ra Zr O O O O O Ra Zr O O Ra O", "tags": "00011000001101010111011001100101111101110100111110001101111001001010101012121222221222212211211211212121112211121121212211221222211121121121112211111111111111111111", "positions_angstrom": [[0.76, 0.581, 6.083], [4.452, 4.374, 8.249], [8.65, 3.185, 6.972], [4.137, 3.549, 12.179], [9.832, 4.869, 10.69], [4.683, 7.5, 6.782], [5.706, 1.906, 6.175], [0.191, 9.733, 6.789], [2.17, 0.05, 5.43], [8.631, 1.666, 6.383], [6.213, 7.034, 10.8], [4.629, 7.033, 10.517], [9.533, 9.768, 7.932], [0.664, 4.912, 14.035], [4.379, 6.017, 6.169], [1.672, 6.592, 12.286], [1.183, 1.844, 7.008], [1.756, 0.402, 11.159], [0.669, 4.286, 11.465], [8.378, 0.58, 12.602], [5.341, 3.475, 5.91], [5.741, 10.14, 9.508], [7.217, 4.582, 12.57], [3.704, 10.429, 7.685], [3.813, 7.754, 8.138], [4.365, 10.131, 11.712], [10.164, 6.492, 10.597], [9.352, 4.511, 7.576], [2.787, 3.875, 6.272], [1.503, 5.017, 12.711], [4.206, 8.718, 5.792], [8.129, 2.552, 14.94], [10.305, 9.995, 9.368], [9.438, 3.334, 15.621], [8.22, 1.954, 13.417], [6.976, 0.478, 11.751], [7.197, 1.58, 5.632], [6.527, 8.512, 11.509], [3.251, 4.299, 9.309], [8.808, 6.701, 13.87], [8.646, 0.603, 7.625], [4.013, 3.924, 10.642], [1.56, 3.396, 7.219], [2.054, 3.38, 8.764], [3.306, 7.195, 9.555], [3.051, 4.464, 12.975], [0.885, 7.442, 11.16], [3.309, 0.83, 11.297], [2.067, 8.043, 10.162], [7.62, 7.162, 7.931], [9.89, 1.242, 5.389], [4.726, 0.668, 8.715], [5.879, 9.993, 11.118], [3.623, 2.014, 12.368], [8.622, 8.436, 7.928], [0.265, 10.252, 10.906], [7.099, 6.829, 9.47], [3.829, 1.364, 9.852], [5.724, 3.796, 12.558], [9.582, 4.357, 9.172], [0.354, 4.46, 6.94], [0.211, 8.818, 11.686], [4.675, 0.869, 5.455], [4.265, 4.461, 6.624], [9.658, 0.704, 11.614], [3.661, 10.243, 6.06], [2.593, 5.759, 9.441], [8.454, 5.859, 7.347], [6.692, 6.131, 12.095], [5.608, 1.663, 7.792], [8.466, 4.424, 11.525], [6.298, 7.531, 7.044], [1.059, 10.376, 19.228], [6.542, 1.627, 24.608], [2.368, 1.949, 20.664], [5.104, 1.626, 23.082], [5.35, 8.487, 16.106], [10.36, 5.121, 23.078], [6.217, 10.375, 22.796], [8.987, 5.12, 24.546], [3.691, 6.881, 22.603], [10.354, 1.625, 23.08], [1.555, 7.266, 18.578], [5.102, 8.627, 23.088], [3.689, 10.379, 22.6], [7.69, 10.374, 24.18], [8.949, 3.366, 22.595], [0.554, 7.105, 20.27], [7.692, 6.873, 24.181], [7.693, 3.37, 24.178], [2.37, 4.529, 19.822], [0.165, 7.723, 15.611], [3.731, 8.631, 24.56], [10.398, 1.98, 16.839], [2.087, 8.333, 20.915], [8.942, 6.876, 22.596], [2.377, 10.25, 20.729], [5.874, 10.432, 19.929], [1.29, 8.626, 24.608], [6.976, 6.663, 19.604], [2.44, 6.876, 24.185], [2.148, 4.165, 17.688], [6.226, 3.374, 22.787], [7.84, 9.769, 20.13], [9.256, 7.217, 19.303], [0.839, 3.3, 20.476], [0.976, 3.373, 22.787], [6.548, 5.122, 24.608], [7.85, 7.878, 20.878], [0.4, 3.207, 18.549], [0.645, 0.19, 16.245], [2.442, 3.373, 24.182], [10.146, 1.658, 20.903], [0.692, 5.357, 16.746], [0.969, 6.875, 22.794], [9.99, 8.686, 21.036], [0.967, 10.376, 22.794], [7.804, 7.498, 17.786], [2.438, 10.377, 24.184], [8.983, 8.625, 24.551], [8.349, 5.882, 16.795], [7.15, 0.511, 17.033], [3.733, 1.626, 24.557], [3.698, 3.372, 22.599], [4.0, 3.201, 20.298], [6.218, 6.876, 22.797], [1.296, 5.123, 24.608], [10.354, 8.626, 23.08], [5.109, 5.123, 23.084], [9.029, 1.412, 18.28], [5.153, 4.74, 20.854], [3.92, 10.082, 19.529], [8.939, 10.376, 22.594], [10.483, 5.152, 20.936], [5.231, 1.655, 20.942], [6.543, 8.625, 24.611], [8.766, 0.991, 15.674], [6.274, 9.288, 18.044], [1.29, 1.629, 24.609], [3.231, 5.658, 16.886], [9.648, 0.087, 19.643], [1.784, 2.678, 16.436], [3.736, 5.124, 24.553], [8.983, 1.62, 24.553], [7.706, 4.288, 14.107], [7.415, 7.956, 13.678], [5.604, 10.482, 15.844], [6.344, 1.394, 18.579], [7.588, 3.913, 19.886], [9.647, 9.467, 15.691], [8.557, 9.754, 13.546], [5.45, 4.721, 15.864], [1.82, 7.135, 16.676], [3.365, 8.471, 16.372], [5.801, 8.617, 21.032], [6.857, 2.461, 15.95], [3.969, 3.218, 18.283], [5.885, 6.892, 17.203], [4.288, 6.944, 19.583], [9.689, 5.493, 15.32], [7.644, 8.533, 15.698], [8.972, 9.396, 17.606], [3.267, 0.64, 17.089], [5.613, 7.517, 14.375]]}, "structure_after_r2SCAN": {"cell_angstrom": [10.5, 10.5, 30.0], "elements": "Si O O Si Si Si Si O O Si Si O Si O O O O O O Si O O Si O O O O Si O Si O Si O O O O O O Si O O O Si O Si O Si Si O Si O Si Si O O Si O O O O O O O Si O Si O O O O O O O O O Hf Hf Hf O O O Hf O Hf O Hf O Hf Hf Hf O O O Hf O O Hf Hf O O Hf Hf O O O Hf O O Hf O O Hf O O O O O Hf Hf O O Hf O O Hf O O Hf Hf O O O O O O O O O O O Hf O O O O Zr O O Ra Zr O Ra Zr O O O O O Ra Zr O O Ra O", "tags": "00011000001101010111011001100101111101110100111110001101111001001010101012121222221222212211211211212121112211121121212211221222211121121121112211111111111111111111", "positions_angstrom": [[0.76, 0.581, 6.083], [4.452, 4.374, 8.249], [8.65, 3.185, 6.972], [4.019, 3.584, 12.195], [9.755, 4.899, 10.701], [4.683, 7.5, 6.782], [5.706, 1.906, 6.175], [0.191, 9.733, 6.789], [2.17, 0.05, 5.43], [8.631, 1.666, 6.383], [6.124, 7.075, 10.761], [4.539, 7.082, 10.495], [9.533, 9.768, 7.932], [0.518, 5.153, 14.048], [4.379, 6.017, 6.169], [1.671, 6.611, 12.201], [1.183, 1.844, 7.008], [1.714, 0.424, 11.116], [0.558, 4.318, 11.518], [8.3, 0.73, 12.553], [5.341, 3.475, 5.91], [5.72, 10.124, 9.474], [7.078, 4.631, 12.485], [3.704, 10.429, 7.685], [3.813, 7.754, 8.138], [4.324, 10.161, 11.678], [10.1, 6.521, 10.577], [9.352, 4.511, 7.576], [2.787, 3.875, 6.272], [1.393, 5.085, 12.752], [4.206, 8.718, 5.792], [7.923, 2.794, 14.82], [10.274, 10.008, 9.363], [9.204, 3.585, 15.563], [8.124, 2.145, 13.291], [6.918, 0.558, 11.667], [7.197, 1.58, 5.632], [6.47, 8.55, 11.455], [3.222, 4.337, 9.292], [8.58, 6.833, 13.749], [8.646, 0.603, 7.625], [3.891, 4.002, 10.668], [1.56, 3.396, 7.219], [2.054, 3.38, 8.764], [3.231, 7.219, 9.53], [2.921, 4.459, 13.023], [0.824, 7.472, 11.136], [3.263, 0.854, 11.272], [1.975, 8.065, 10.088], [7.62, 7.162, 7.931], [9.89, 1.242, 5.389], [4.726, 0.668, 8.715], [5.84, 10.03, 11.092], [3.524, 2.039, 12.345], [8.622, 8.436, 7.928], [0.21, 10.289, 10.908], [7.048, 6.858, 9.447], [3.83, 1.389, 9.835], [5.612, 3.796, 12.514], [9.582, 4.357, 9.172], [0.354, 4.46, 6.94], [0.17, 8.853, 11.676], [4.675, 0.869, 5.455], [4.265, 4.461, 6.624], [9.608, 0.771, 11.576], [3.661, 10.243, 6.06], [2.536, 5.786, 9.327], [8.454, 5.859, 7.347], [6.514, 6.127, 12.009], [5.608, 1.663, 7.792], [8.339, 4.478, 11.442], [6.298, 7.531, 7.044], [0.643, 10.894, 19.103], [6.123, 2.089, 24.472], [1.975, 2.397, 20.593], [4.685, 2.088, 22.947], [5.05, 8.787, 15.944], [9.94, 5.583, 22.942], [5.797, 10.837, 22.66], [8.568, 5.582, 24.411], [3.271, 7.343, 22.467], [9.935, 2.087, 22.944], [1.201, 7.694, 18.44], [4.682, 9.089, 22.952], [3.269, 10.841, 22.464], [7.27, 10.836, 24.045], [8.529, 3.828, 22.459], [0.17, 7.551, 20.12], [7.273, 7.336, 24.045], [7.274, 3.833, 24.043], [1.989, 4.952, 19.682], [-0.126, 8.01, 15.475], [3.312, 9.093, 24.424], [10.124, 2.243, 16.812], [1.656, 8.815, 20.787], [8.523, 7.338, 22.46], [1.998, 10.716, 20.559], [5.462, 10.857, 19.753], [0.871, 9.088, 24.472], [6.62, 7.047, 19.518], [2.02, 7.338, 24.049], [1.823, 4.516, 17.566], [5.806, 3.836, 22.651], [7.41, 10.206, 19.994], [8.888, 7.652, 19.195], [0.456, 3.745, 20.345], [0.556, 3.835, 22.652], [6.129, 5.584, 24.472], [7.413, 8.302, 20.753], [0.053, 3.552, 18.435], [0.39, 0.462, 16.196], [2.022, 3.836, 24.046], [9.693, 2.139, 20.784], [0.354, 5.727, 16.724], [0.549, 7.338, 22.659], [9.582, 9.149, 20.894], [0.547, 10.839, 22.658], [7.458, 7.799, 17.672], [2.018, 10.839, 24.048], [8.564, 9.088, 24.415], [8.022, 6.172, 16.673], [6.841, 0.845, 16.899], [3.313, 2.088, 24.421], [3.278, 3.834, 22.463], [3.611, 3.659, 20.181], [5.798, 7.339, 22.661], [0.876, 5.585, 24.472], [9.934, 9.088, 22.944], [4.689, 5.585, 22.948], [8.616, 1.769, 18.182], [4.735, 5.193, 20.75], [3.518, 10.505, 19.356], [8.52, 10.838, 22.458], [10.095, 5.593, 20.807], [4.877, 2.104, 20.791], [6.124, 9.087, 24.475], [8.517, 1.264, 15.581], [5.901, 9.651, 17.879], [0.871, 2.091, 24.473], [2.896, 5.983, 16.702], [9.242, 0.505, 19.601], [1.453, 3.01, 16.349], [3.317, 5.587, 24.417], [8.563, 2.082, 24.418], [7.544, 4.431, 14.02], [7.239, 8.143, 13.682], [5.399, 10.739, 15.591], [5.917, 1.762, 18.367], [7.233, 4.128, 19.922], [9.399, 9.769, 15.661], [8.442, 9.929, 13.513], [5.215, 5.057, 15.732], [1.542, 7.495, 16.545], [3.08, 8.814, 16.208], [5.386, 9.068, 20.905], [6.592, 2.716, 15.745], [3.621, 3.592, 18.176], [5.553, 7.231, 17.098], [3.894, 7.408, 19.424], [9.434, 5.731, 15.29], [7.396, 8.747, 15.614], [8.615, 9.741, 17.515], [3.067, 1.03, 16.861], [5.389, 7.721, 14.248]]}, "run_times": ["melt and quench of 2 cells with the learned potential PET-MAD, 64 runs (164 atoms): 1,951 to 5,797 s each on 4 vCPUs (AMD EPYC, Intel Xeon).", "r²SCAN relaxation, 128 runs (164 atoms): 260 to 1,866 s each on 16 vCPUs (AMD EPYC, Intel Xeon).", "HSE06 single point, 4 runs (164 atoms): 632 to 1,075 s each on 16 vCPUs (AMD EPYC, Intel Xeon)."]}